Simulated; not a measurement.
{"formula": "C8H11ClCuN2O3S", "space_group": "P-1", "property": "orbital make-up of the electronic states", "method": {"name": "r²SCAN+rVV10, with Löwdin's projections of the states", "program": "our DFT code", "known_error": "In our tests on 61 crystals, our DFT code and VASP agreed within 0.05 eV on a centre and 1 point on a share nine times in ten, but another choice of orbitals often changes a share by 10 to 60% of itself, and typically moves a centre by 0.1 eV, or by 0.3 for an early metal's d and 0.7 for a metal's p."}, "notes": ["Our DFT code projects the states on free atoms' orbitals, made orthogonal by Löwdin's method, and our own script averages over energy, so counts and shares are approximate.", "A shell's centre is the mean energy of the middle 80% of its filled states, over all its element's atoms, and its marks are the means around their 10% and 90% points. Its count includes its share of the bonds, so a formally empty shell has one too.", "Energies are from the valence-band top, and states are counted down to −12 eV. A shell may have gaps between its marks, so its centre is a mean and needn't be a level. Weight in a distant band can pull a mark far out, and the centre too.", "The shares of the highest filled and the lowest empty state are means over any states that are degenerate with them. Those within 0.3 eV can differ, since a flatter band nearby can outweigh that state.", "The rest of the states lies in shells that aren't named, such as most elements' outer s, or in no orbital, as between the atoms. Most metals' empty p shells aren't projected on, so their neighbours' counts and shares take in part of that weight.", "The remaining notes are on the crystal's structure and ground state.", "r²SCAN binds monovalent Cu in oxides too weakly against divalent Cu and the metal, by about 0.1 eV for each Cu atom in our test against measurement. So it makes Cu₂O unstable against CuO and Cu, though the real one is stable. r²SCAN binds monovalent Cu in halides too weakly against divalent Cu and the metal, by 0.3 to 0.5 eV for each Cu atom in our tests against measurement. So it makes the real CuCl, CuBr and CuI unstable, and halides with less Cu too stable.", "Without a U, the gap in r²SCAN+rVV10 of a compound with moments on an open d shell can be several times too narrow.", "r²SCAN+rVV10 can choose the wrong magnetic order, or give one to a crystal that really has none."], "caution": "Some of these results are doubtful; see the notes after them.", "values": {"filled_shells": {"N 2p": {"electrons_per_atom": 3.7, "centre_eV": -5.56, "lower_mark_eV": -10.3, "upper_mark_eV": -1.8}, "H 1s": {"electrons_per_atom": 0.7, "centre_eV": -6.01, "lower_mark_eV": -10.4, "upper_mark_eV": -3.0}, "Cu 3d": {"electrons_per_atom": 9.3, "centre_eV": -2.09, "lower_mark_eV": -4.0, "upper_mark_eV": -0.6}, "C 2p": {"electrons_per_atom": 2.9, "centre_eV": -5.4, "lower_mark_eV": -9.5, "upper_mark_eV": -1.9}, "O 2p": {"electrons_per_atom": 4.9, "centre_eV": -3.51, "lower_mark_eV": -7.4, "upper_mark_eV": -1.3}, "S 3p": {"electrons_per_atom": 1.4, "centre_eV": -6.83, "lower_mark_eV": -9.6, "upper_mark_eV": -4.2}, "Cl 3p": {"electrons_per_atom": 5.6, "centre_eV": -1.96, "lower_mark_eV": -3.7, "upper_mark_eV": -0.6}}, "shares_within_0.3_eV_of_the_valence_band_top_percent": {"Cu 3d": 38, "Cl 3p": 22, "N 2p": 19, "O 2p": 8, "C 2p": 3, "H 1s": 3, "the rest": 6}, "shares_within_0.3_eV_of_the_conduction_band_bottom_percent": {"Cu 3d": 57, "N 2p": 17, "Cl 3p": 9, "O 2p": 5, "H 1s": 2, "C 2p": 2, "the rest": 7}, "shares_of_the_highest_filled_state_percent": {"Cu 3d": 52, "Cl 3p": 33, "O 2p": 6, "N 2p": 4, "C 2p": 1, "H 1s": 1, "the rest": 3}, "shares_of_the_lowest_empty_state_percent": {"Cu 3d": 58, "N 2p": 16, "Cl 3p": 10, "O 2p": 5, "H 1s": 2, "C 2p": 1, "the rest": 7}, "other_spins_edge_below_the_valence_band_top_eV": 0.07, "other_spins_edge_above_the_conduction_band_bottom_eV": 1.59, "top_and_bottom_have_opposite_spins": false}, "structure": {"cell": {"a": 8.115, "b": 8.168, "c": 9.021, "alpha": 105.26, "beta": 97.87, "gamma": 112.21}, "sites": [["N", "2i", 0.1263, 0.2183, 0.315], ["N", "2i", 0.1359, 0.6857, 0.7705], ["H", "2i", 0.006, 0.2479, 0.6594], ["H", "2i", 0.0418, 0.5474, 0.7311], ["H", "2i", 0.1811, 0.6693, 0.5402], ["H", "2i", 0.1866, 0.4648, 0.9259], ["H", "2i", 0.2619, 0.8972, 0.6799], ["H", "2i", 0.3034, 0.2305, 0.7373], ["H", "2i", 0.3504, 0.182, 0.2607], ["H", "2i", 0.3738, 0.641, 0.7616], ["H", "2i", 0.41, 0.8543, 0.9037], ["H", "2i", 0.4281, 0.5988, 0.012], ["H", "2i", 0.4809, 0.1962, 0.5342], ["Cu", "2i", 0.0105, 0.2079, 0.102], ["C", "2i", 0.0295, 0.2363, 0.4231], ["C", "2i", 0.0898, 0.2405, 0.5762], ["C", "2i", 0.1477, 0.7557, 0.636], ["C", "2i", 0.2552, 0.2288, 0.6185], ["C", "2i", 0.2836, 0.2032, 0.3548], ["C", "2i", 0.299, 0.6067, 0.9724], ["C", "2i", 0.3161, 0.7048, 0.8506], ["C", "2i", 0.3534, 0.2092, 0.506], ["O", "2i", 0.0932, 0.7579, 0.0933], ["O", "2i", 0.2195, 0.6093, 0.2441], ["O", "2i", 0.4249, 0.9078, 0.2237], ["S", "2i", 0.2608, 0.7311, 0.1478], ["Cl", "2i", 0.2211, 0.1465, 0.9816]], "relaxed_in": "r²SCAN+rVV10", "starting_structure": "a measured one from the Crystallography Open Database"}, "ground_state": {"method": "r²SCAN+rVV10", "program": "our DFT code", "energy_above_hull_meV_per_atom": 224, "magnetic_order": "ferromagnetic", "kind_of_order_is_decided_in_this_method": false}, "notes_on_the_results": {"notes": ["What a shell has below the lowest energy that is counted, as in the 2s bands of N, O and F, is left out, so its count can be short. That limit may run through a band here, so the marks and centres of N 2p and H 1s may depend on it.", "The remaining notes are on the crystal's structure and ground state.", "Its volume ends 5% smaller than in the measured structure from which it began. The calculation leaves out thermal and zero-point expansion.", "The magnetic order is undecided, since the lowest states are too close to rank with confidence."]}, "run_times": {"this_property": ["Our DFT code, r²SCAN+rVV10 single point with density of states (54 atoms, 48 k-points, 448-point k-mesh for the density of states, spin-polarised): 18 min on 16 vCPUs (AMD EPYC)."]}}